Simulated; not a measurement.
{"property": "formation energy and charge levels of a defect in a 2D semiconductor or insulator", "host": "monolayer MoSe₂ (2H)", "formula": "MoSe2", "defect": "S on a site of Se beside S on a site of Se in the same plane of atoms", "symbol": "S_Se–S_Se", "series": ["Atoms on a site of Se, beside another of the same in the same plane of atoms, in monolayer MoSe₂, with what is put in changing", "Monolayers with S on the site of an anion beside S on the site of an anion in the same plane of atoms, with the host changing"], "method": "Plane-wave PAW DFT in our DFT code, on a free-standing monolayer that repeats only in its plane, with no symmetry and no vibrations. r²SCAN+rVV10 made 54 rough relaxations in a cell of 48 sites at one k-point, from different sites, remade bonds, random moves and net spins, and from the lowest neutral shapes among 120 relaxations in a learned potential. The search had no starts from the learned potential PET-MAD. In 3,051 other cases its starts gave a neutral form over 0.1 eV (4% of a typical gap) below the other first starts' in 1.0%, and such a form of another defect in 2.4%. That test covered only neutral states. r²SCAN+rVV10 relaxed the lowest few at each charge in the main cell of 108 sites at Γ, and HSE06, which has no dispersion here, relaxed the lowest few of those, and each charge's shape at the next. r²SCAN+rVV10 also tried HSE06's lowest. rev-vdW-DF2 relaxed only r²SCAN+rVV10's lowest, or failing that HSE06's. Each of these three functionals has its own lattice, which is held. Forces were brought under 0.025 eV/Å. The charges from −2 to +2 were tried. The screened hybrid is a single point on HSE06's structure. It is r²SCAN with a share of exact exchange that follows the sheet's calculated screening, from 6% at short range to 100% at long range. Spin–orbit coupling is only in the values that name it, which are single points with any moment along the normal. Each listed charge's lowest state in the main cell was tested by our DFT code's search for lower electronic states. A charged cell is corrected to a lone defect by our own form of the dielectric-slab correction (after Komsa and others, Phys. Rev. X 4, 031044), with r²SCAN+rVV10's static polarisabilities and the far atoms' potentials.", "lab_check_and_known_error": "This kind missed its lab check for levels, sites and ionisation energies, and passed it for the type of doping. The levels were measured by tunnelling in Mo and W dichalcogenides on substrates, while these sheets are free, and are themselves uncertain by 0.1 to 0.35 eV. With spin–orbit shifts added, HSE06's one-electron levels missed 21 measured depths by 0.30 eV on average (14% of the gap, against a mark of 10%), mostly by being shallower, and ordered 87% of clearly different pairs rightly. Its charge transition levels missed 12 by 0.29 eV (15%), the screened hybrid's by 0.27 (14%), and both ordered only 55% rightly. HSE06 had the measured type of doping in 24 of 26 cases, and the site, shape or spin in 10 of 14, some of them measured on thicker crystals, and two hosts' ionisation energies missed by 3% on average. Before doubtful measurements were set aside those were 25 of 29, 10 of 15 and, for three hosts, 6%. No formation energy was checked against a measurement. In r²SCAN+rVV10, and mostly in Mo and W dichalcogenides, a cell about twice as large moved formation energies and levels by 0.02 eV on average (under 1% of the mean energy or gap), though a shallow carrier's can move by 0.2. In that functional VASP repeated 49 formation energies to 0.02 eV on average (0.7% of their mean size), and 99 levels to under 0.01 eV (0.3% of the gap). In 59 cases from across this kind, a search with three times the starts found an HSE06 state that was over 0.1 eV lower (4% of a typical gap) at 10 of 195 charges, by up to 0.85 eV, though at none in a Mo or W dichalcogenide.", "definitions": "A defect counts as named while its guests stay near their sites and no other atom leaves its own by most of a bond. Other defects of the same atoms, such as swaps, weren't searched in full. Charge transition levels are thermodynamic, between the lowest shapes and spins found at each charge, and include the weakly screened energy of charging a sheet in vacuum. Of the band gaps, only the screened hybrid's and G₀W₀'s have that energy too, so a level just beyond another method's edge (a negative depth) can be inside a free sheet's gap. The screened hybrid's depths can be a few tenths of an eV too large, as its gap is mostly wider than G₀W₀'s and lacks spin–orbit coupling. A substrate or a dielectric would narrow the gap, and make donors and acceptors shallower. A carrier spreads over the cell if its mean weight on the outer half of the atoms is over 60% of that on all. A charge that is only such a carrier isn't counted, and a method that doesn't hold a charge has no value for its levels. A defect that is positive at mid-gap acts as a donor, and one that is negative as an acceptor, while a neutral one may still be a deep trap. There two charges are given where a level lies within 0.1 eV, and a neutral defect's spread carrier counts as given up. The screening length is 2π times the in-plane polarisability. One-electron levels are Kohn–Sham eigenvalues above that method's valence band, aligned by the far atoms with no charge correction. They're among the ten bands on either side of the last filled one, less those that spread over the cell. Without spin or spin–orbit coupling each holds two electrons. HSE06's solid reservoirs have r²SCAN+rVV10's cells, which are scaled to its own minimum unless they hold layers, chains or molecules. In a limit that is rich in one of the host's elements, the monolayer sets the other's, and no further compound is considered. A method in which the monolayer is unstable against its elements has no such limits. Heights count from the bent sheet, and nearest atoms are in Å from the defect's middle, with z along the normal. Moments are Hirshfeld's. A small v is a vacancy.", "notes": ["At the charge +2, r²SCAN+rVV10 didn't hold a further hole at the defect.", "At the charge +1, r²SCAN+rVV10 didn't hold a further hole at the defect.", "At the charge -1, r²SCAN+rVV10 didn't hold a further electron at the defect.", "At the charge -2, r²SCAN+rVV10 didn't hold a further electron at the defect."], "host_values": {"lattice_constants_Å": {"HSE06": [3.281], "r²SCAN+rVV10": [3.304], "rev-vdW-DF2": [3.304]}, "bonds_in_HSE06_Å": {"Mo–Se": [2.51]}, "band_gap_eV": {"HSE06": 1.98, "screened hybrid": 2.44, "r²SCAN+rVV10": 1.57, "rev-vdW-DF2": 1.49, "r²SCAN+rVV10 with spin–orbit coupling": 1.46, "G₀W₀ from r²SCAN, on HSE06's structure": 2.18}, "valence_band_from_the_vacuum_eV": {"HSE06": -5.72, "screened hybrid": -5.99, "r²SCAN+rVV10": -5.58, "rev-vdW-DF2": -5.53, "r²SCAN+rVV10 with spin–orbit coupling": -5.48}, "static_screening_length_in_r²SCAN+rVV10_Å": 49.5, "carriers_trapped_by_the_perfect_sheet": {"about": "In the same cells and methods, the sheet with no defect was searched for a pair of holes or of electrons that traps itself, from joined atoms and broken bonds, and in HSE06 for a single carrier, from a few distortions. A positive depth means that they are lower trapped than in the band, and a negative one that the state is metastable. No barrier to trapping was calculated, and none of this was checked against a measurement.", "states": [{"carriers": "an electron", "structure_in_HSE06": "No bond is made or broken. The largest moment is 0.53 μB, on Mo.", "transition": "(0/-1)", "below_the_conduction_band_eV": {"HSE06": -0.29, "screened hybrid": -0.07}}]}, "formation_energy_eV_per_formula_unit": {"HSE06": -2.31, "r²SCAN+rVV10": -2.05, "rev-vdW-DF2": -1.85}}, "formation_energy_when_neutral_eV": {"from α-S and solid Se (P3_121)": {"HSE06": -0.6, "r²SCAN+rVV10": -0.72, "rev-vdW-DF2": -0.82}, "on the two limits": "They are lower bounds, since a guest's own compounds with the host's elements may form first, which can raise them by several eV.", "Mo-rich, with S from α-S": {"HSE06": -2.91, "r²SCAN+rVV10": -2.76, "rev-vdW-DF2": -2.67}, "Se-rich, with S from α-S": {"HSE06": -0.6, "r²SCAN+rVV10": -0.72, "rev-vdW-DF2": -0.82}}, "energy_to_part_it_into_its_two_neutral_defects_eV": {"HSE06": -0.01, "r²SCAN+rVV10": -0.01, "rev-vdW-DF2": -0.01}, "charge_with_the_Fermi_level_at_mid_gap": {"HSE06": "0", "screened hybrid": "0", "r²SCAN+rVV10": "0", "rev-vdW-DF2": "0"}, "charges_stable_within_the_gap": {"HSE06": [0], "screened hybrid": [0]}, "charge_transition_levels": [], "agreement_of_the_methods": "HSE06, r²SCAN+rVV10 and rev-vdW-DF2 agree on the sign of the formation energy from the elements, and span 0.22 eV, or 27% of the largest. HSE06, screened hybrid, r²SCAN+rVV10 and rev-vdW-DF2 agree on its charge at mid-gap.", "states": [{"charge": 0, "method": "HSE06", "net_spin_μB": 0, "structure": "One S lies 0.18 Å inwards from a site of Se, with 3 Mo at 2.39 Å. One S lies 0.18 Å inwards from a site of Se, with 3 Mo at 2.39 Å. The two sites are 3.28 Å apart, in one plane of atoms. The S and the other S are 3.23 Å apart.", "Bader_charges_e": ["S -0.72", "S -0.72"], "one_electron_levels_in_the_gap_eV": {"HSE06": [], "r²SCAN+rVV10 with spin–orbit coupling": []}, "nearest_atoms": ["S 0.81 -1.40 1.43", "S -0.81 1.40 1.43", "Mo 2.44 -0.48 -0.05", "Mo 0.80 2.35 -0.05", "Mo 0.82 -3.28 -0.04", "Mo -0.80 -0.46 -0.07", "Mo -2.43 2.35 -0.04", "Se -0.82 1.42 -1.74", "Se 0.82 -1.42 -1.74", "Se -2.42 -1.40 1.61", "Se 2.42 1.40 1.61", "Se -2.44 4.23 1.62", "Se 2.44 -4.23 1.62", "Se 4.07 -1.41 1.62", "Se 0.81 4.23 1.62", "Se -4.07 1.42 1.63", "Se -0.80 -4.23 1.62"]}], "run_times": ["r²SCAN+rVV10 single point in our DFT code (48 atoms): 16 s on 4 vCPUs (AMD EPYC).", "r²SCAN+rVV10 rough relaxations of the search, up to eight in turn, in our DFT code, 14 runs (48 atoms): 24 to 1,171 s each on 4 vCPUs (AMD EPYC 9755).", "relaxations with a learned potential, and not DFT (48 atoms): 6 s on one shared H100.", "r²SCAN+rVV10 single point in our DFT code, 3 runs (108 atoms): 37 to 78 s each on 16 vCPUs (AMD EPYC, AMD EPYC 9755).", "r²SCAN+rVV10 relaxation in our DFT code, 6 runs (108 atoms): 114 to 648 s each on 16 vCPUs (AMD EPYC 9755).", "HSE06 single point in our DFT code (108 atoms): 18 s on one H200.", "HSE06 relaxation in our DFT code (108 atoms): 17 s on one H100.", "HSE06 search for a lower electronic state in our DFT code (108 atoms): 53 s on one H100.", "r²SCAN+rVV10 search for a lower electronic state in our DFT code (108 atoms): 796 s on 16 vCPUs (AMD EPYC 9755).", "screened hybrid single point in our DFT code (108 atoms): 23 s on one H200.", "screened hybrid single point with a search for a lower electronic state in our DFT code (108 atoms): 41 s on one H100.", "rev-vdW-DF2 single point in our DFT code (108 atoms): 30 s on 16 vCPUs (AMD EPYC).", "rev-vdW-DF2 relaxation with a search for a lower electronic state in our DFT code (108 atoms): 136 s on 16 vCPUs (Intel Xeon Platinum 8488C).", "r²SCAN+rVV10 spin–orbit single point in our DFT code (108 atoms): 14 s on one H200.", "r²SCAN+rVV10 spin–orbit single point with a search for a lower electronic state in our DFT code (108 atoms): 20 s on one H100."]}